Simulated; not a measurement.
{"formula": "HoPO4", "space_group": "I4_1/amd", "property": "the optical frequencies, with the atoms that move in each", "method": {"name": "lattice dynamics at Γ, starting from the crystal as relaxed in PBE", "program": "our DFT code", "run_in": "PBE", "as_run": ["Our DFT code calculated the vibrations at Γ by perturbation theory in PBE, for the relaxed crystal."], "in_general": "The harmonic frequencies at the zone centre of the primitive cell are calculated in the ground state's own method and magnetic order, for a metal or an insulator. They leave out the longitudinal shift, anharmonicity and the rest of the zone, so they can't show that a crystal is stable. Against 15 or more crystals' measurements, r²SCAN's and HSE06's highest frequency was typically 2 or 3% off, more if soft. Our DFT code gives the force constants, or VASP the forces on displaced atoms, from which our own scripts take them. The scripts impose the crystal's symmetry and the acoustic sum rule, and find the modes.", "caveats": ["Our PAW files hold the 4f electrons of Ho in the core, as those of a trivalent ion, so its 4f moments and levels are left out unless a method treats that shell by name."]}, "notes": ["Our DFT code calculated the vibrations at Γ by perturbation theory in PBE, for the relaxed crystal."], "structure": {"origin_choice": 2, "cell": {"a": 6.945, "c": 6.033}, "sites": [["Ho", "4a", 0, 0.75, 0.125], ["P", "4b", 0, 0.25, 0.375], ["O", "16h", 0, 0.0752, 0.2135]], "relaxed_in": "PBE", "starting_structure": "a measured one from the Crystallography Open Database"}, "values": {"lowest_optical_vibration_at_Γ_in_cm⁻¹": 121, "highest_vibration_at_Γ_without_the_longitudinal_shift_in_cm⁻¹": 1014}, "notes_on_the_results": {"notes": ["Optical vibrations at Γ in cm⁻¹, each with the element that has the largest share of its kinetic energy: 121 (100% O), 127 (×2, 81% Ho), 134 (95% Ho), 180 (×2, 76% O), 185 (×2, 48% O), 224 (100% O), 254 (55% O), 278 (×2, 75% O), 294 (67% O), 311 (100% O), 321 (×2, 97% O), 396 (100% O), 465 (100% O), 491 (×2, 73% O), 533 (100% O), 547 (×2, 79% O), 601 (66% O), 623 (71% O), 938 (100% O), 944 (×2, 58% O), 951 (100% O), 974 (×2, 59% O), 1013 (54% O), 1014 (60% O). In a polar crystal these are the transverse frequencies.", "Each element's frequency in cm⁻¹, if one of its atoms moved in every primitive cell, all in step, with the other atoms held, as a root mean square over sites and directions: Ho 145, P 705 and O 568. The root mean square of all the frequencies at Γ, with the three acoustic ones as zero, is 549 cm⁻¹."]}, "run_times": {"this_calculation": ["Our DFT code, PBE DFPT Γ-point phonons with their ground state (12 atoms, 4×4×4 k-mesh): 70 s on 4 vCPUs (Intel Xeon)."]}}